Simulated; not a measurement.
{"formula": "Nd3Ni13B2", "space_group": "P6/mmm", "property": "sound speeds, the Debye temperature, and rough estimates of the thermal conductivity", "method": {"name": "Christoffel's equation for sound, starting from the crystal as relaxed in r²SCAN+D4", "program": "dft", "run_in": "r²SCAN+D4", "by_quantity": ["Debye temperature, longitudinal speed of sound, transverse speed of sound: r²SCAN+D4, from the elastic constants"], "in_general": "The elastic constants, from strained cells in the ground state's own method, give the speeds and the Debye temperature. Cahill's model gives the conductivity of a glass, and Slack's formula a rough one for the crystal, with no scattering calculated and the anharmonicity guessed from Poisson's ratio. In our test on 51 measured crystals, with r²SCAN's elastic constants, Slack's was typically off by a factor of 2.6, either way. The ground state's own program gives the stresses. Our own scripts fit the elastic constants to them, and apply the published formulas.", "caveats": ["Our PAW files hold the 4f electrons of Nd in the core, as those of a trivalent ion, so its 4f moments and levels are left out unless a method treats that shell by name."]}, "values": {"longitudinal_sound_speed_of_a_polycrystal_in_km/s": 5.53, "shear_sound_speed_of_a_polycrystal_in_km/s": 2.97, "Debye_mean_of_the_sound_speeds_in_km/s": 3.32, "highest_sound_speed_in_any_direction_in_km/s": 5.85, "lowest_sound_speed_in_any_direction_in_km/s": 2.89, "acoustic_impedance_of_a_polycrystal_in_MRayl": 48.3, "Debye_temperature_from_the_elastic_constants_in_K": 421, "least_lattice_thermal_conductivity_at_300_K_by_Cahill's_model_in_W/(m_K)": 1.02, "lattice_thermal_conductivity_at_300_K_by_Slack's_formula_in_W/(m_K)": null}, "structure": {"cell": {"a": 4.977, "c": 10.801}, "sites": [["Nd", "1a", 0, 0, 0], ["Nd", "2e", 0, 0, 0.3275], ["Ni", "3g", 0.5, 0, 0.5], ["Ni", "4h", "1/3", "2/3", 0.3195], ["Ni", "6i", 0.5, 0, 0.1331], ["B", "2c", "1/3", "2/3", 0]], "relaxed_in": "r²SCAN+D4", "starting_structure": "a measured one from the Crystallography Open Database"}, "notes_on_the_results": {"notes": ["Sound, from the elastic constants by the DFT code's r²SCAN+D4: in a polycrystal 5.53 km/s lengthwise and 2.97 in shear, from a bulk modulus of 164 GPa, a shear modulus of 77.0 GPa and a density of 8.72 g/cm³. Its acoustic impedance is 48.3 MRayl.", "The three waves' speeds in km/s are 5.48, 2.95 and 2.89 along a; 5.85, 2.89 and 2.89 along c. Over all directions they range from 2.89 to 5.85.", "Debye temperature: 421 K, from a mean speed of 3.32 km/s, which is over the single crystal's directions and weights the slowest waves most.", "Cahill's model gives 1.02 W/(m K) at 300 K for the conductivity that its lattice would have as a glass, which is roughly the least that it could have.", "In r²SCAN+D4 it is a metal, whose electrons carry and scatter heat, so Slack's estimate is left out.", "A scan of these strained cells with the program dftd4 found no sharp step in D4."]}, "run_times": {"this_calculation": ["r²SCAN+D4 relaxation in a fixed cell for the elastic constants, 3 runs (36 atoms, 507 k-points, spin-polarised): from 5.1 min (5 steps) to 19 min (6 steps) on 16 vCPUs, summing to 40 min.", "r²SCAN+D4 relaxation in a fixed cell for the elastic constants, 2 runs (36 atoms, 507 k-points, spin-polarised): 10 min (5 steps) and 14 min (6 steps) on 32 vCPUs (AMD EPYC).", "dftd4, D4 dispersion coefficients under strain (36 atoms): 2 s on 4 vCPUs (AMD EPYC).", "Together these used 23 vCPU-hours."]}}